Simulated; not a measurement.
{"formula": "TlLaSnCl6", "space_group": "P-31c", "property": "orbital make-up of the electronic states", "method": {"name": "r²SCAN+rVV10, with Löwdin's projections of the states", "program": "our DFT code", "known_error": "In our tests on 61 crystals, our DFT code and VASP agreed within 0.05 eV on a centre and 1 point on a share nine times in ten, but another choice of orbitals often changes a share by 10 to 60% of itself, and typically moves a centre by 0.1 eV, or by 0.3 for an early metal's d and 0.7 for a metal's p."}, "notes": ["Our DFT code projects the states on free atoms' orbitals, made orthogonal by Löwdin's method, and our own script averages over energy, so counts and shares are approximate.", "A shell's centre is the mean energy of the middle 80% of its filled states, over all its element's atoms, and its marks are the means around their 10% and 90% points. Its count includes its share of the bonds, so a formally empty shell has one too.", "Energies are from the valence-band top, and states are counted down to −12 eV, or −17 for Tl 6s, Tl 6p, La 5d, Sn 5s, Sn 5p and Cl 3p. A shell may have gaps between its marks, so its centre is a mean and needn't be a level. Weight in a distant band can pull a mark far out, and the centre too.", "The shares of the highest filled and the lowest empty state are means over any states that are degenerate with them. Those within 0.3 eV can differ, since a flatter band nearby can outweigh that state.", "The rest of the states lies in shells that aren't named, such as most elements' outer s, or in no orbital, as between the atoms. Most metals' empty p shells aren't projected on, so their neighbours' counts and shares take in part of that weight.", "The d shell of La is wide enough to take in part of the neighbours' states, so its weight in the filled states can be too high.", "The f shell of La is empty in the free atom, so its count is mixed in from other states, and its weight in the filled states depends much on the projection.", "r²SCAN puts the empty f levels of La too low, so their share of the lowest empty states can be too high.", "These states are calculated without spin–orbit coupling, which would split Sn 5p and Tl 6p.", "The remaining notes are on the crystal's structure and ground state.", "Without spin–orbit coupling, the gap in r²SCAN+rVV10 of a halide of Tl or Pb is typically about 10% too narrow."], "structure": {"cell": {"a": 7.417, "c": 12.648}, "sites": [["Tl", "2b", 0, 0, 0], ["La", "2c", "1/3", "2/3", 0.25], ["Sn", "2d", "2/3", "1/3", 0.25], ["Cl", "12i", 0.0036, 0.3682, 0.1288]], "relaxed_in": "r²SCAN+rVV10", "starting_structure": "a calculated one from the Alexandria database"}, "values": {"filled_shells": {"Tl 6s": {"electrons_per_atom": 2.0, "centre_eV": -3.44, "lower_mark_eV": -4.8, "upper_mark_eV": -1.1}, "Tl 6p": {"electrons_per_atom": 0.7, "centre_eV": null, "lower_mark_eV": null, "upper_mark_eV": -2.1}, "La 5d": {"electrons_per_atom": 1.5, "centre_eV": null, "lower_mark_eV": null, "upper_mark_eV": -1.7}, "La 4f": {"electrons_per_atom": 0.2, "centre_eV": -2.12, "lower_mark_eV": -3.1, "upper_mark_eV": -0.8}, "Sn 5s": {"electrons_per_atom": 2.0, "centre_eV": -4.42, "lower_mark_eV": -7.1, "upper_mark_eV": -0.3}, "Sn 5p": {"electrons_per_atom": 1.3, "centre_eV": null, "lower_mark_eV": null, "upper_mark_eV": -2.8}, "Cl 3p": {"electrons_per_atom": 5.4, "centre_eV": -2.56, "lower_mark_eV": -3.8, "upper_mark_eV": -1.6}}, "shares_within_0.3_eV_of_the_valence_band_top_percent": {"Cl 3p": 56, "Sn 5s": 30, "Tl 6s": 5, "La 5d": 4, "La 4f": 1, "Tl 6p": 1, "the rest": 2}, "shares_within_0.3_eV_of_the_conduction_band_bottom_percent": {"La 4f": 94, "Cl 3p": 2, "Sn 5p": 2, "Tl 6p": 1, "the rest": 1}, "shares_of_the_highest_filled_state_percent": {"Cl 3p": 56, "Sn 5s": 27, "Tl 6s": 11, "La 5d": 4, "La 4f": 1, "the rest": 2}, "shares_of_the_lowest_empty_state_percent": {"La 4f": 83, "Tl 6p": 7, "Sn 5p": 6, "Cl 3p": 2, "the rest": 2}}, "ground_state": {"method": "r²SCAN+rVV10", "program": "our DFT code", "energy_above_hull_meV_per_atom": 105, "magnetic_order": "none"}, "notes_on_the_results": {"notes": ["Part of Tl 6p lies far down, among the s bands, which pull its lower mark down to −15.1 eV, and can pull its centre too, which comes out at −5.33 eV, so neither is given as a value.", "Part of La 5d lies far down, among the s bands, which pull its lower mark down to −14.8 eV, and can pull its centre too, which comes out at −4.56 eV, so neither is given as a value.", "Part of Sn 5p lies far down, among the s bands, which pull its lower mark down to −14.8 eV, and can pull its centre too, which comes out at −4.96 eV, so neither is given as a value."]}, "run_times": {"this_property": ["Our DFT code, r²SCAN+rVV10 single point with density of states (18 atoms, 48 k-points, 405-point k-mesh for the density of states): 55 s on 16 vCPUs (Intel Xeon)."]}}